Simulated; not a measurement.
{"formula": "CsZnPuCl6", "space_group": "P312", "property": "refractive index and optical absorption", "method": {"name": "r²SCAN+rVV10 by independent particles, moved to HSE06's gap, without excitons, local fields, phonons or spin–orbit coupling", "program": "dft", "known_error": "We have no test on magnets, and in our tests on 54 other crystals with direct gaps over 1.2 eV, it missed the refractive index measured below the gap by 3% on average."}, "notes": ["Spin–orbit coupling, which is left out, splits a partly filled f shell, and may change the gap and this spectrum markedly.", "The onsets share the error of HSE06's gap. We have no test on such magnets, and in our tests on four magnetic dioxides of actinides HSE06 missed the measured gap by 0.3 eV on average.", "The remaining notes are on the crystal's structure and ground state.", "A partly filled 5f shell has several states in r²SCAN, and a calculation can end in one that is up to 0.1 eV per atom above the lowest, with another gap and another ranking of the magnetic orders.", "r²SCAN puts the filled 5f levels of plutonium too high and the empty ones too low, so the real gap may be much wider than r²SCAN's, as it was by 1.5 to 2 eV in our tests of three dioxides.", "With spin–orbit coupling a gap in r²SCAN+rVV10 is usually too narrow, so it needn't be nearer the real one than the gap without.", "r²SCAN+rVV10 can choose the wrong magnetic order, or give one to a crystal that really has none."], "caution": "Some of these results are doubtful; see the notes after them.", "values": {"refractive_index_at_long_wavelengths": 1.62, "electronic_permittivity": 2.61, "refractive_index_at_589_nm": 1.63, "refractive_index_at_589_nm_by_polarisation": {"across c": 1.64, "along c": 1.62}, "birefringence_at_long_wavelengths": 0.026, "birefringence_at_589_nm": 0.029, "abbe_number": 51, "onset_of_direct_absorption_at_1_per_μm_eV": 5.45, "onset_above_band_gap_eV": 1.84, "onset_of_direct_absorption_at_10_per_μm_eV": 6.18, "direct_absorption_at_589_nm_per_μm": 0, "efficiency_of_an_ideal_solar_cell_0.5_μm_thick_by_direct_absorption_percent": 0.1}, "structure": {"cell": {"a": 6.759, "c": 7.622}, "sites": [["Cs", "1a", 0, 0, 0], ["Zn", "1d", "1/3", "2/3", 0.5], ["Pu", "1f", "2/3", "1/3", 0.5], ["Cl", "6l", 0.0285, 0.3819, 0.3088]], "relaxed_in": "r²SCAN+rVV10", "starting_structure": "a calculated one from the Alexandria database"}, "ground_state": {"method": "r²SCAN+rVV10", "program": "dft", "energy_above_hull_meV_per_atom": 86, "magnetic_order": "ferromagnetic", "kind_of_order_is_decided_in_this_method": false}, "notes_on_the_results": {"notes": ["Every transition is moved up by 2.56 eV, which makes the least direct gap 3.67 eV, as in HSE06. The band gap in HSE06 is 3.61 eV, and without phonons nothing is absorbed between the two.", "The transition across r²SCAN+rVV10's least direct gap, at M, is forbidden or nearly so: its Kane energy 2|p|²/m is under 0.01 eV. No transition at that point up to 3.0 eV higher has a mean Kane energy of 1 eV.", "Direct absorption that is under 1 per μm, but can still matter in a thick piece, begins at the least direct gap of 3.67 eV.", "Some polarisation reaches 1 per μm at 4.02 eV, but from 4.09 to 5.36 eV none does, and only at 5.48 eV do they all. By axis, it is first reached at 4.04 eV across c and 5.44 eV along c. In between, the strongest absorption falls back to 0.00 per μm, at 4.85 eV.", "Up to 11 eV, the mean ε₂, smoothed by 0.1 eV, has peaks of 0.86 at 6.4 eV, 0.58 at 7.1 eV, 1.7 at 8.4 eV and 3.8 at 10.2 eV.", "The shift exceeds the gap that it corrects, so the strength of the absorption near the edge is uncertain. Where that absorption is strong, the index is uncertain too, even at long wavelengths. In a magnet one shift for all transitions is crude, and those within an ion's own shell, which colour many such crystals, are missing. Its magnetic order, with its orbitals, has less symmetry than the given structure, and so adds to any difference between polarisations. Domains, or warmth, would average that part out. With Pu, spin–orbit coupling could lower the edge by anything from almost nothing to about 1.2 eV, and no value from this spectrum is corrected for that. If p, d or f levels of Pu form a band edge, spin–orbit coupling mixes them, which can brighten a weak or forbidden transition, though not one that parity forbids, and can shrink the spread between polarisations. r²SCAN+rVV10 misplaces the f levels of Pu, so the transitions from or to them are unreliable.", "The order of its spins splits polarisations that the given structure makes alike, so the spread of the onsets is unsure, and the birefringence may owe something to that order.", "A weaker band lies below the main absorption, and the onset at 1 per μm may be either's.", "The remaining notes are on the crystal's structure and ground state.", "The ground state's moments on plutonium are the spins alone, without the orbital moments that spin–orbit coupling brings. The real moments on plutonium, and their order, may be quite different, or they may vanish.", "A distortion to a lower symmetry strains the crystal by up to 0.3% and shifts atoms by up to 0.03 Å, which is averaged out in the structure that is given."]}, "run_times": {"this_property": ["HSE06 single point with band energies, 2 runs (9 atoms, 3×3×3 k-mesh, bands at 5 k-points, spin-polarised): 4.9 to 49 min each on 16 vCPUs (Intel Xeon).", "PBEsol+U single point, 2 runs (9 atoms, 12 k-points, spin-polarised): 25 to 34 s each on 4 vCPUs (Intel Xeon).", "PBEsol+U search for the lowest filling of the orbitals (9 atoms, 12 k-points, spin-polarised, light settings): 2.1 min on 4 vCPUs (Intel Xeon).", "r²SCAN+rVV10 single point with independent-particle optics, 2 runs (9 atoms, 144 k-points, spin-polarised): 2.4 min (1 k-point for the optics, 28 empty bands) and 9.9 min (65 empty bands, k·p interpolation between the k-points) on 16 vCPUs (Intel Xeon).", "Together these used 18 vCPU-hours."]}}